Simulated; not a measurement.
{"formula": "La3AlS6", "space_group": "Cmc2_1", "property": "piezoelectric response", "method": {"name": "r²SCAN+rVV10, from the Berry phases and stresses of strained cells, the Born charges and the vibrations at Γ, at 0 K, with the response to a field in r²SCAN", "program": "dft", "known_error": "In our tests of r²SCAN on three crystals like wurtzite, d₃₃ was 2 to 20% from the measured one, and a soft crystal's coefficients, or those whose electrons' and atoms' parts largely cancel, can be much further off."}, "notes": ["The coefficients are the independent ones of one domain, in Voigt's notation, with x along a and y in the plane of a and b. e is for a held strain, and d for a free crystal. Both change sign in the inverted crystal.", "The remaining notes are on the crystal's structure and ground state.", "The gap in r²SCAN+rVV10 is typically 20 to 30% too narrow, by our tests."], "structure": {"cell": {"a": 11.137, "b": 13.865, "c": 6.699}, "sites": [["La", "4a", 0, 0.1043, 0], ["La", "8b", 0.1857, 0.3983, 0.07], ["Al", "4a", 0, 0.3037, 0.6166], ["S", "4a", 0, 0.2841, 0.2827], ["S", "4a", 0, 0.4567, 0.744], ["S", "8b", 0.1596, 0.2391, 0.7747], ["S", "8b", 0.1606, 0.0219, 0.2862]], "relaxed_in": "r²SCAN+rVV10", "starting_structure": "a calculated one from the Open Quantum Materials Database"}, "values": {"largest_longitudinal_e_C_per_m2": 0.11, "largest_longitudinal_d_pC_per_N": 1.5, "largest_shear_d_pC_per_N": 3.8, "size_of_hydrostatic_d_pC_per_N": 1.7, "largest_longitudinal_g_mV_m_per_N": 13.0, "largest_thickness_coupling_k2_percent": 0.1, "largest_shear_thickness_coupling_k2_percent": 0.2, "largest_clamped_film_e31f_C_per_m2": 0.14, "largest_harvesting_figure_GPa": 0.18, "e_C_per_m2": {"e15": 0.07, "e24": -0.03, "e31": -0.06, "e32": -0.17, "e33": -0.07}, "d_pC_per_N": {"d15": 3.8, "d24": -1.4, "d31": 0.1, "d32": -1.8, "d33": -0.1}, "elastic_constants_GPa": {"C11": 107, "C12": 42.4, "C13": 46.7, "C22": 97.1, "C23": 40.6, "C33": 118, "C44": 22.6, "C55": 19.3, "C66": 21.8}}, "ground_state": {"method": "r²SCAN+rVV10", "program": "dft", "energy_above_hull_meV_per_atom": 18, "magnetic_order": "none"}, "notes_on_the_results": {"notes": ["The longitudinal e is largest in size along (x, y, z) = (0.00, 0.72, 0.70), at −0.11 C/m². Of that, −0.02 comes from the electrons with the atoms held, and −0.09 from the atoms' shifts, to which the vibration at 198 cm⁻¹ (86% S and 12% La, by kinetic energy) gives −0.15.", "A plate's most nearly longitudinal thickness vibration has a coupling k² of up to 0.1%, with the plate's normal along (x, y, z) = (0.00, 0.76, 0.65). Along it, the static permittivity with the cell held is 12.5, and the stiffness against stretching is 95 GPa. A shear thickness vibration's k² is up to 0.2%, with the normal along a. Its motion is along (x, y, z) = (0.00, 0.00, 1.00), with an e of 0.07 C/m² in size and a stiffness at zero field of 19.3 GPa. The static permittivity along that normal is 13.2.", "In a film that its substrate holds in the plane, the transverse coefficient e₃₁,f, which is the charge on its faces for a stretch in the plane, is up to 0.14 C/m² in size, with the film's normal along c. With that normal, e₃₁,f is −0.14 C/m² for a stretch along (x, y, z) = (0.00, 1.00, 0.00), against −0.03 for one across that. Of the −0.14, −0.21 comes from the electrons with the atoms held, and +0.07 from the atoms' shifts, to which the vibration at 215 cm⁻¹ (84% S and 12% La, by kinetic energy) gives +0.30. The harvesting figure e₃₁,f²/ε is up to 0.18 GPa, with the normal along c, where the film's relative permittivity is 12.8.", "In size, the largest longitudinal d is 1.5 pC/N, along (x, y, z) = (0.82, 0.00, 0.57). The largest voltage coefficient g of a plate with electrodes on its faces, which is d over the free crystal's permittivity, both along its normal, is 13.0 mV m/N, along (x, y, z) = (0.82, 0.00, 0.58). The largest shear coefficient of any cut is 3.8 pC/N in size, with the field along a, and the shear in a plane that contains the field. The hydrostatic coefficient, which is the polarisation that an equal pressure on all sides gives, is 1.7 pC/N in size. For a field along the polar axis, in whichever sense gives the larger result, the least of the three principal strain coefficients is −0.1 pC/N. That is no further from zero than its error of 0.8 pC/N, so its sign isn't settled."]}, "run_times": {"this_property": ["r²SCAN+rVV10 finite-difference Γ-point phonons with their ground state (20 atoms, 32 k-points): 3.1 min on 16 vCPUs (AMD EPYC).", "r²SCAN DFPT permittivity and Born charges with their ground state (20 atoms, 32 k-points, further k-points of its own for the field's response): 90 s on 4 vCPUs (Intel Xeon 6975P-C).", "r²SCAN+rVV10 single point with Berry-phase polarisation (20 atoms, 36 k-points): 28 s on 4 vCPUs (AMD EPYC).", "r²SCAN+rVV10 single point with Berry-phase polarisation, 6 runs (20 atoms, 36 k-points): 9 to 17 s each on 16 vCPUs (AMD EPYC), summing to 73 s.", "Together these used 77 vCPU-minutes."]}}